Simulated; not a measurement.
{"formula": "Mn2Pt3Cu3", "space_group": "Pmmm", "property": "magnetocrystalline anisotropy and orbital moments", "method": {"name": "r²SCAN with spin–orbit coupling, in the projected form, by second variation, summed by tetrahedra", "program": "dft", "known_error": "On 20 ferromagnetic metals in our tests, given their measured structures and orders, it had the measured easy direction for 16 and the anisotropy constant within a factor of two for 10, but another order can reverse its sign. r²SCAN has no unique form for spins that can tilt. On 60 random magnets with small cells, in the DFT code but with smearing, older PAW data and coarser k-meshes, the spin–orbit part in its multicollinear form, which we trust less, differed from the projected form's by a median of 21%, and had the other sign for 6. In the projected form, second variation came within 10% of self-consistent runs for 56 of the 58 of those that had both."}, "notes": ["These values belong to the calculated collinear order, which may well not be the real one, and another order would have others.", "In the calculated order, spins are parallel out to 3.61 Å, and opposed in all of the Mn–Mn pairs at 3.67 Å and in half at 3.88 Å. The real crystal's pattern can be another.", "With so heavy an element, second variation can be a third off a self-consistent result.", "The anisotropy is for 0 K, and includes the dipolar energy. We haven't tested the orbital moments against measurements.", "An element's sites are numbered as they come in the structure.", "The remaining notes are on the crystal's structure and ground state.", "r²SCAN can give a metal moments that are too large, or that the real one lacks, and can choose the wrong order."], "caution": "The crystal's structure or ground state is in some doubt; see the notes after the results.", "structure": {"cell": {"a": 3.888, "b": 3.88, "c": 7.282}, "sites": [["Mn", "2q", 0, 0, 0.2518], ["Pt", "1b", 0.5, 0, 0], ["Pt", "1d", 0.5, 0, 0.5], ["Pt", "1e", 0, 0.5, 0], ["Cu", "1g", 0, 0.5, 0.5], ["Cu", "2t", 0.5, 0.5, 0.2546]], "relaxed_in": "r²SCAN", "starting_structure": "a calculated one from the Alexandria database"}, "values": {"anisotropy_constant_MJ_per_m3": 1.11, "anisotropy_energy_meV_per_magnetic_atom": 0.38, "easy_axis": "b", "hard_axis": "a", "direction_is_clear_of_the_k_point_error": true, "orbital_moments_μB": {"spins along b": {"Mn": 0.029, "Cu1": 0.003}, "spins along c": {"Mn": 0.025, "Cu1": 0.004}}}, "ground_state": {"method": "r²SCAN", "program": "dft", "energy_above_hull_meV_per_atom": 53, "magnetic_order": "antiferromagnetic", "kind_of_order_is_decided_in_this_method": false}, "notes_on_the_results": {"notes": ["Spin–orbit coupling is added to the collinear state by second variation. In r²SCAN the spin moments within atomic spheres are Mn ±4.04, Cu1 ±0.06 μB.", "The easiest direction is b. Spins along c cost 0.380 meV per magnetic atom more, and along a, the hardest, 0.777. The barrier between the first two is K = 1.11 MJ/m³, to within about 0.05 from the k-points and how they are summed.", "In meV per magnetic atom, the energy along c less that along b is made of +0.344 from spin–orbit coupling in second variation with smearing, +0.003 from removing the smearing and +0.034 from the dipolar fields between the atoms (without a sample's shape). Half the change in each element's spin–orbit energy is Mn +0.260, Pt +0.274, Cu −0.093. That splits what two elements cause together equally between them, and would add up to the first part if second order were exact.", "Orbital moments are means over a site's atoms, projected on orthogonalised (Löwdin) atomic orbitals, in second variation, and positive where parallel to the atom's spin.", "The dipolar part is summed over the spin density of the run without spin–orbit coupling. It leaves out each atom's field on itself, taking an atom to be all the points that lie nearest to it. With touching spheres as the atoms, it would be +0.035 meV per magnetic atom, in place of +0.034.", "In its projected form, r²SCAN sees the spin density only along the direction that is being tested, so a tilt of the spins away from that direction has no exchange field.", "The finest k-mesh has 6,750 points. The directions' energies are summed on it by tetrahedra, which have no smearing but converge more slowly with the k-mesh. The density, the spin and orbital moments and the elements' shares have a Gaussian smearing of 0.1 eV. The PAW data and the cutoff, of 627 eV, are the defaults of the DFT code.", "The remaining notes are on the crystal's structure and ground state.", "The magnetic order is undecided, since the lowest states are too close to rank with confidence."]}, "run_times": {"this_property": ["r²SCAN single point (16 atoms, 250 k-points, spin-polarised): 64 s on 8 vCPUs (Intel Xeon).", "NumPy and SciPy, dipolar sum over the spin density: 10 s on 8 vCPUs (Intel Xeon).", "r²SCAN single point with force-theorem magnetic anisotropy, continued from the converged state, 2 runs (16 atoms, 250 k-points, spin-polarised): 11 min (2,000-point k-mesh for the non-self-consistent bands) and 25 min (6,750-point k-mesh for the non-self-consistent bands) on 8 vCPUs (Intel Xeon).", "Together these used 4.9 vCPU-hours."]}}